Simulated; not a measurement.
{"formula": "K3CeY2S6", "space_group": "C2/m", "property": "electric field gradients and quadrupole couplings", "method": {"name": "r²SCAN+rVV10", "program": "dft", "known_error": "In our tests on 74 crystals, none a known magnet or with a U, 83 quadrupole couplings lay typically 10% from the measured ones, but small ones can be far off, and in four salts with nearly degenerate d orbitals Fe's Mössbauer splittings were mostly 1.6 to 3 times too large."}, "notes": ["The gradients are for atoms at rest. Vzz is the tensor's principal value of largest size. A coupling is the size of eQVzz/h, for the isotope's tabulated quadrupole moment Q (Stone, IAEA, INDC(NDS)-0833, 2021). A site's number counts its element's sites in the structure's order.", "Spin–orbit coupling is left out, which can move the gradients at and beside Ce. In our tests it moved some heavy elements' by next to nothing, and Bi's in Bi₂Se₃ by over half.", "The gradients are those of the magnetic state, whose order, uneven filling of the orbitals or slight distortion can give a site a gradient or an asymmetry that the structure's symmetry forbids. Where it makes a site's atoms differ, the largest is given. An NQR line leaves out the hyperfine field of that order, which would split it.", "The remaining notes are on the crystal's structure and ground state.", "r²SCAN leaves the 4f electron of trivalent Ce at the Fermi level, which can make an insulator a metal. A partly filled 4f shell has several states in r²SCAN, and a calculation can end in one that is up to 0.1 eV per atom above the lowest.", "Beside the open 4f shell of trivalent Ce, Eu or Yb, the gap in r²SCAN+rVV10 usually opens at the 4f levels, and was 4 to 8 times too narrow in our tests on five oxides.", "r²SCAN+rVV10 can choose the wrong magnetic order, or give one to a crystal that really has none."], "caution": "The crystal's structure or ground state is in some doubt; see the notes after the results.", "values": {"sites": {"K1": {"Vzz_1e21_V_per_m2": -1.75, "asymmetry": 0.03, "Vzz_axis": "at 35° to its shortest bond (to S)", "isotope": "39K", "quadrupole_coupling_size_MHz": 2.56, "highest_NQR_line_MHz": 1.28}, "K2": {"Vzz_1e21_V_per_m2": -1.66, "asymmetry": 0.08, "Vzz_axis": "at 45° to its shortest bond (to S)", "isotope": "39K", "quadrupole_coupling_size_MHz": 2.42, "highest_NQR_line_MHz": 1.21}, "Ce": {"Vzz_1e21_V_per_m2": null}, "Y": {"Vzz_1e21_V_per_m2": 1.89, "asymmetry": 0.01}, "S1": {"Vzz_1e21_V_per_m2": -0.99, "asymmetry": 0.24, "isotope": "33S", "quadrupole_coupling_size_MHz": 1.67, "highest_NQR_line_MHz": 0.841}, "S2": {"Vzz_1e21_V_per_m2": -0.97, "asymmetry": 0.25, "isotope": "33S", "quadrupole_coupling_size_MHz": 1.63, "highest_NQR_line_MHz": 0.825}}}, "structure": {"cell": {"a": 7.086, "b": 12.272, "c": 7.638, "beta": 108.04}, "sites": [["K", "2a", 0, 0, 0], ["K", "4g", 0, 0.3351, 0], ["Ce", "2d", 0, 0.5, 0.5], ["Y", "4h", 0, 0.1669, 0.5], ["S", "4i", 0.2258, 0, 0.706], ["S", "8j", 0.2403, 0.3286, 0.7064]], "relaxed_in": "r²SCAN+rVV10", "starting_structure": "a calculated one from the Alexandria database"}, "ground_state": {"method": "r²SCAN+rVV10", "program": "dft", "energy_above_hull_meV_per_atom": 4, "magnetic_order": "ferromagnetic", "kind_of_order_is_decided_in_this_method": false}, "notes_on_the_results": {"notes": ["In 10²¹ V/m², Vzz comes out as +5.37 (asymmetry 0.01) at Ce. That isn't given as a value, since the f shell may be partly filled, and this calculation can't be relied on for which of its orbitals are filled.", "The remaining notes are on the crystal's structure and ground state.", "The magnetic order is undecided, since the lowest states are too close to rank with confidence. The spins lie 7.1 Å or more apart and hardly couple, so they would be paramagnetic at all but the lowest temperatures."]}, "run_times": {"this_property": ["r²SCAN+rVV10 single point with electric field gradients (12 atoms, 162 k-points, spin-polarised): 21 s on 16 vCPUs (Intel Xeon)."]}}